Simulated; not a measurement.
{"formula": "Ca4Zn3Si", "space_group": "Pmm2", "property": "relaxed structure and formation energy", "method": {"name": "r²SCAN", "program": "dft", "known_error": "On alloys and other crystals with few anions or none in our tests, it missed measured formation enthalpies by 0.05 eV per atom and volumes by 1.5% on average. Its competing phases and elements may have used any of our builds. Put on one zero, their energies agreed within 0.13 meV per atom in nine of ten, but about one magnetic run in fifty ended in another state."}, "notes": ["A learned potential took the relaxation's first steps, and DFT finished it. No distortion of lower symmetry was looked for, except any that an order of spins or orbitals brings, so the crystal may be unstable against one.", "The hull is built from a list of measured and predicted phases of these elements, in the same method. Most of those were relaxed by a learned potential and then loosely by DFT, which in a few left the potential's cell as it was.", "The states at the Fermi level are averaged over about 0.1 eV.", "A label such as Ca1 counts that element's sites, in the structure's order.", "The formation energy is relative to fcc Ca, hcp Zn and diamond Si.", "Our list of phases has no other structure of this formula, so none was compared."], "values": {"formation_energy_eV_per_atom": -0.34, "energy_above_hull_meV_per_atom": 46, "cohesive_energy_eV_per_atom": 2.52, "band_gap_eV": 0.0, "states_at_fermi_level_per_eV_per_atom": 0.55, "unenhanced_sommerfeld_coefficient_mJ_per_K2_per_mol_of_atoms": 1.29, "density_g_per_cm3": 3.1, "volume_Å3_per_atom": 25.77, "magnetic_order": "none", "dimensions_of_bonding": 3, "is_polar": true, "nearest_neighbours_Å": {"Zn–Si": 2.52, "Zn–Zn": 2.52, "Ca–Zn": 3.08, "Ca–Si": 3.13}, "neighbours": {"Ca1": "3 Zn (2 at 3.08 and 1 at 3.32 Å), 4 Si at 3.14 Å and 6 Ca (2 at 3.70 and 4 at 3.83 Å)", "Ca2": "7 Zn (6 at 3.20 and 1 at 3.32 Å) and 6 Ca (4 at 3.91 and 2 at 3.94 Å)", "Ca3": "2 Si at 3.13 Å, 5 Zn (4 at 3.16 and 1 at 3.43 Å) and 6 Ca (2 at 3.70 and 4 at 3.91 Å)", "Ca4": "1 Si at 3.13 Å, 6 Zn (4 at 3.20 and 2 at 3.21 Å) and 6 Ca (4 at 3.83 and 2 at 3.94 Å)", "Zn1 and Zn3": "2 Zn at 2.52 Å (114° apart) and 7 Ca at 3.20 to 3.43 Å", "Zn2": "2 Si at 2.52 Å (114° apart) and 7 Ca (2 at 3.08, 4 at 3.16 and 1 at 3.32 Å)", "Si": "2 Zn at 2.52 Å (114° apart) and 7 Ca (3 at 3.13 and 4 at 3.14 Å)"}, "lowest_mixture_of_other_formulas": [{"formula": "CaZn2", "space_group": "Imma", "share_of_atoms": 0.375, "formation_energy_eV_per_atom": -0.318, "structure_is_from": "the Materials Project"}, {"formula": "Ca2Si", "space_group": "Pnma", "share_of_atoms": 0.375, "formation_energy_eV_per_atom": -0.544, "structure_is_from": "the Materials Project"}, {"formula": "CaZn", "space_group": "Pnma", "share_of_atoms": 0.25, "formation_energy_eV_per_atom": -0.252, "structure_is_by_analogy": true}], "energy_above_that_mixture_meV_per_atom": 46}, "structure": {"cell": {"a": 4.231, "b": 4.373, "c": 11.143}, "sites": [["Ca", "1a", 0, 0, 0], ["Ca", "1b", 0, 0.5, 0.4923], ["Ca", "1c", 0.5, 0, 0.2723], ["Ca", "1d", 0.5, 0.5, 0.7908], ["Zn", "1a", 0, 0, 0.7023], ["Zn", "1b", 0, 0.5, 0.1943], ["Zn", "1c", 0.5, 0, 0.5801], ["Si", "1d", 0.5, 0.5, 0.0714]], "relaxed_in": "r²SCAN", "before_relaxation": {"source": "a calculated one from the Alexandria database", "space_group": "Pmm2", "cell": {"a": 4.293, "b": 4.356, "c": 11.139}, "sites": [["Ca", "1a", 0, 0, 0], ["Ca", "1b", 0, 0.5, 0.4924], ["Ca", "1c", 0.5, 0, 0.2732], ["Ca", "1d", 0.5, 0.5, 0.7922], ["Zn", "1a", 0, 0, 0.7045], ["Zn", "1b", 0, 0.5, 0.1968], ["Zn", "1c", 0.5, 0, 0.5779], ["Si", "1d", 0.5, 0.5, 0.0714]]}}, "notes_on_the_results": {"notes": ["The relaxed crystal is itself among the listed phases, one from Alexandria.", "No lower state came from starting with parallel spins. The first, coarse run had moments, which died in the relaxation."]}, "run_times": {"relaxation_and_ground_state": ["The learned potential PET-MAD, first guess at the structure, which DFT may not use (8 atoms): 15 s on 4 vCPUs (AMD EPYC).", "r²SCAN single point, 5 runs (8 atoms): from 14 s (168 k-points, light settings) to 39 s (168 k-points, spin-polarised, light settings) on 4 vCPUs (AMD EPYC), summing to 2.4 min.", "r²SCAN relaxation, 2 runs (8 atoms, 196 k-points, spin-polarised, 5 steps): 34 to 37 s each on 16 vCPUs (AMD EPYC).", "r²SCAN single point with band energies (8 atoms, 240 k-points, bands at 207 k-points): 14 s on 16 vCPUs (AMD EPYC).", "Together these used 33 vCPU-minutes."]}}